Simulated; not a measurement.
{"formula": "Rb4CuF7", "space_group": "C2/m", "property": "Bader charges", "method": {"name": "r²SCAN, with Bader's analysis of the density", "program": "our DFT code", "known_error": "In our tests on over 100 crystals, our DFT code's and VASP's mean charges of an element differed by 0.01 e in the median, and by about 0.3 e at most, in perchlorates, where our DFT code's match a calculation with all the electrons."}, "notes": ["Sites are numbered by element in the order of the structure's list, and are given only where an element's atoms differ by 0.05 e or more.", "A Bader charge is not an oxidation state: in a salt it's usually smaller, and in an alloy it also counts how the atoms share the space.", "Our own script averages the atoms' charges, and gives any maximum of the density on a bond between two like atoms of a non-metal or metalloid to those atoms.", "The remaining notes are on the crystal's structure and ground state.", "r²SCAN can choose the wrong magnetic order, or give one to a crystal that really has none."], "caution": "The crystal's structure or ground state is in some doubt; see the notes after the results.", "structure": {"cell": {"a": 14.638, "b": 4.005, "c": 9.47, "beta": 122.41}, "sites": [["Rb", "4i", 0.2808, 0, 0.6831], ["Rb", "4i", 0.4363, 0, 0.2536], ["Cu", "2a", 0, 0, 0], ["F", "2b", 0, 0.5, 0], ["F", "4i", 0.0615, 0, 0.23], ["F", "4i", 0.1379, 0, 0.03], ["F", "4i", 0.3634, 0, 0.4617]], "relaxed_in": "r²SCAN", "starting_structure": "a calculated one from the Alexandria database"}, "values": {"mean_charges_e": {"Rb": 0.9, "Cu": 1.72, "F": -0.76}, "charges_of_unlike_sites_e": {"F1": -0.69, "F2": -0.72, "F3": -0.72, "F4": -0.87}, "mean_basin_volumes_Å3": {"Rb": 25.8, "Cu": 7.2, "F": 16.0}}, "ground_state": {"method": "r²SCAN", "program": "our DFT code", "energy_above_hull_meV_per_atom": 62, "magnetic_order": "antiferromagnetic"}, "notes_on_the_results": {"notes": ["The basins leave out 5% of the cell, where the density is under 0.001 electrons per bohr³.", "The remaining notes are on the crystal's structure and ground state.", "Without a U, the gap in r²SCAN of a compound with moments on an open d shell can be several times too narrow."]}, "run_times": {"this_property": ["Our DFT code, r²SCAN single point with Bader charges (24 atoms, 96 k-points, spin-polarised): 55 s on 16 vCPUs (AMD EPYC)."]}}